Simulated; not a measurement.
{"formula": "KGd(SO4)2·H2O", "space_group": "P2_1/c", "property": "phonon spectrum", "method": {"name": "harmonic phonons by finite displacements in r²SCAN", "program": "The DFT code for the forces and phonopy 4.13 for the interpolation, with our own scripts for the force constants and sums", "known_error": "In our tests of r²SCAN on magnetic insulators, mostly with a U, the highest optical frequency at Γ, without any longitudinal shift, was typically 1% from the measured one and at worst 35% (17 crystals), and the entropy, which lacks the spins' part, up to 22% too low (4)."}, "notes": ["The force constants are from frozen waves at 8 distinct wavevectors, on a superlattice that is at least 16 Å across.", "The LO–TO splitting is from Born charges and ε∞ found by perturbation theory with PBEsol, on the crystal as relaxed in PBEsol, so the longitudinal modes and the highest frequency are less sure than the rest.", "The optical frequencies at Γ are without the shift of the longitudinal modes.", "The sums over the modes are given whether or not the crystal survives to each temperature, and leave out anharmonicity, thermal expansion and the spins' part.", "An instability between the calculated wavevectors could be missed, as could a weak one to a uniform strain.", "The Debye temperature is that of a Debye spectrum with the same mean frequency, and can lie far from the usual one, which rests on the sound waves.", "The dispersion's lines are in the reciprocal axes of the conventional cell, and run from Γ up to the wave that doubles the primitive cell. A point with * is interpolated, which is least sure for the lowest branches, and can make a real mode imaginary. At ζ = 0 the longitudinal modes have their shift for that direction. Only the lowest and the highest modes are listed, and … stands for the rest.", "Wavevectors q are in the reciprocal axes of the conventional cell.", "The remaining notes are on the crystal's structure and ground state.", "The gap in r²SCAN is typically 20 to 30% too narrow, by our tests.", "r²SCAN can choose the wrong magnetic order, or give one to a crystal that really has none."], "caution": "Some of these results are doubtful; see the notes after them.", "structure": {"cell": {"a": 10.18, "b": 8.283, "c": 10.354, "beta": 118.96}, "sites": [["K", "4e", 0.2075, 0.1702, 0.1853], ["Gd", "4e", 0.2546, 0.6421, 0.0407], ["H", "4e", 0.3201, 0.5136, 0.4783], ["H", "4e", 0.4381, 0.5502, 0.6381], ["S", "4e", 0.051, 0.635, 0.1835], ["S", "4e", 0.4932, 0.206, 0.5959], ["O", "4e", 0.0596, 0.7407, 0.5838], ["O", "4e", 0.0827, 0.7067, 0.3257], ["O", "4e", 0.102, 0.0657, 0.3839], ["O", "4e", 0.1626, 0.5099, 0.2014], ["O", "4e", 0.3356, 0.5762, 0.564], ["O", "4e", 0.3774, 0.6173, 0.8995], ["O", "4e", 0.4006, 0.0938, 0.6298], ["O", "4e", 0.4043, 0.2143, 0.9542], ["O", "4e", 0.4466, 0.6727, 0.283]], "relaxed_in": "r²SCAN", "starting_structure": "a calculated one from the Materials Project"}, "values": {"has_imaginary_modes": null, "highest_frequency_cm-1": 3670, "optical_frequencies_at_gamma_cm-1": [22, 35, 57, 64, 65, 68, 73, 73, 76, 79, 81, 81, 83, 84, 86, 90, 92, 94, 98, 100, 100, 105, 106, 106, 109, 110, 113, 115, 117, 122, 123, 124, 124, 127, 127, 130, 130, 138, 143, 146, 146, 148, 148, 158, 159, 160, 166, 168, 173, 174, 174, 175, 178, 180, 182, 184, 187, 188, 192, 195, 195, 199, 199, 207, 208, 212, 212, 220, 220, 228, 229, 231, 233, 241, 241, 245, 245, 313, 318, 318, 319, 401, 407, 412, 418, 436, 440, 442, 443, 451, 456, 457, 464, 466, 472, 474, 475, 491, 493, 496, 502, 569, 571, 581, 581, 586, 591, 592, 592, 596, 596, 598, 601, 601, 603, 605, 611, 618, 619, 619, 630, 631, 631, 632, 638, 655, 657, 658, 658, 678, 686, 688, 701, 998, 998, 999, 1001, 1007, 1009, 1015, 1015, 1056, 1059, 1066, 1081, 1081, 1087, 1091, 1094, 1095, 1096, 1101, 1108, 1115, 1124, 1130, 1144, 1151, 1183, 1188, 1197, 1206, 1218, 1218, 1222, 1624, 1634, 1640, 1652, 3598, 3598, 3600, 3600, 3659, 3660, 3664, 3664], "highest_longitudinal_frequency_at_gamma_cm-1": 3670, "frequencies_at_zone_boundary_cm-1": {"q = (0, 1/2, 1/2)": [26, 26, 51, 51, 54, 54, 66, 66, 67, 67, 78, 78, 79, 79, 84, 84, 88, 88, 91, 91, 98, 98, 98, 98, 102, 102, 105, 105, 111, 111, 116, 116, 121, 121, 124, 124, 131, 131, 131, 131, 136, 136, 146, 146, 149, 149, 158, 158, 162, 162, 166, 166, 176, 176, 177, 177, 178, 178, 184, 184, 192, 192, 198, 198, 207, 207, 208, 208, 221, 221, 222, 222, 231, 231, 235, 235, 239, 239, 241, 241, 315, 315, 319, 319, 407, 407, 410, 410, 440, 440, 443, 443, 454, 454, 458, 458, 472, 472, 477, 477, 490, 490, 497, 497, 570, 570, 584, 584, 589, 589, 595, 595, 599, 599, 600, 600, 605, 605, 605, 605, 620, 620, 622, 622, 634, 634, 637, 637, 656, 656, 658, 658, 682, 682, 701, 701, 999, 999, 999, 999, 1011, 1011, 1012, 1012, 1061, 1061, 1080, 1080, 1086, 1086, 1091, 1091, 1100, 1100, 1103, 1103, 1118, 1118, 1143, 1143, 1179, 1179, 1199, 1199, 1218, 1218, 1221, 1221, 1630, 1630, 1645, 1645, 3598, 3598, 3600, 3600, 3659, 3659, 3666, 3666], "q = (1/2, 0, 1/2)": [26, 26, 38, 38, 53, 53, 61, 61, 70, 70, 73, 73, 78, 78, 81, 81, 86, 86, 90, 90, 94, 94, 99, 99, 102, 102, 111, 111, 113, 113, 116, 116, 121, 121, 124, 124, 126, 126, 139, 139, 143, 143, 143, 143, 150, 150, 156, 156, 165, 165, 170, 170, 171, 171, 178, 178, 179, 179, 188, 188, 191, 191, 198, 198, 203, 203, 214, 214, 215, 215, 223, 223, 230, 230, 233, 233, 241, 241, 248, 248, 314, 314, 320, 320, 403, 403, 416, 416, 437, 437, 445, 445, 451, 451, 457, 457, 473, 473, 482, 482, 490, 490, 498, 498, 571, 571, 581, 581, 589, 589, 590, 590, 595, 595, 600, 600, 603, 603, 610, 610, 618, 618, 624, 624, 633, 633, 634, 634, 658, 658, 660, 660, 679, 679, 700, 700, 998, 998, 1000, 1000, 1008, 1008, 1015, 1015, 1057, 1057, 1082, 1082, 1085, 1085, 1090, 1090, 1099, 1099, 1116, 1116, 1119, 1119, 1140, 1140, 1183, 1183, 1203, 1203, 1212, 1212, 1223, 1223, 1628, 1628, 1648, 1648, 3598, 3598, 3600, 3600, 3659, 3659, 3664, 3664], "q = (0, 1/2, 0)": [34, 34, 41, 41, 54, 54, 57, 57, 74, 74, 76, 76, 79, 79, 82, 82, 84, 84, 91, 91, 96, 96, 100, 100, 102, 102, 110, 110, 111, 111, 116, 116, 122, 122, 125, 125, 130, 130, 132, 132, 137, 137, 142, 142, 152, 152, 157, 157, 164, 164, 167, 167, 175, 175, 178, 178, 180, 180, 186, 186, 188, 188, 199, 199, 205, 205, 208, 208, 212, 212, 222, 222, 233, 233, 235, 235, 241, 241, 246, 246, 316, 316, 319, 319, 406, 406, 412, 412, 439, 439, 441, 441, 454, 454, 461, 461, 467, 467, 473, 473, 489, 489, 499, 499, 571, 571, 582, 582, 593, 593, 595, 595, 596, 596, 601, 601, 603, 603, 607, 607, 619, 619, 624, 624, 634, 634, 637, 637, 656, 656, 658, 658, 682, 682, 704, 704, 998, 998, 1000, 1000, 1011, 1011, 1012, 1012, 1062, 1062, 1077, 1077, 1084, 1084, 1094, 1094, 1096, 1096, 1115, 1115, 1120, 1120, 1150, 1150, 1164, 1164, 1204, 1204, 1208, 1208, 1224, 1224, 1632, 1632, 1646, 1646, 3598, 3598, 3600, 3600, 3660, 3660, 3665, 3665], "q = (0, 0, 1/2)": [38, 38, 45, 45, 53, 53, 60, 60, 70, 70, 78, 78, 80, 80, 87, 87, 93, 93, 96, 96, 96, 96, 98, 98, 101, 101, 104, 104, 109, 109, 112, 112, 117, 117, 121, 121, 124, 124, 131, 131, 141, 141, 145, 145, 151, 151, 160, 160, 161, 161, 167, 167, 174, 174, 178, 178, 184, 184, 187, 187, 193, 193, 200, 200, 203, 203, 210, 210, 213, 213, 217, 217, 223, 223, 236, 236, 241, 241, 256, 256, 315, 315, 320, 320, 404, 404, 415, 415, 438, 438, 447, 447, 452, 452, 459, 459, 473, 473, 485, 485, 492, 492, 500, 500, 571, 571, 582, 582, 588, 588, 592, 592, 594, 594, 600, 600, 602, 602, 609, 609, 620, 620, 624, 624, 633, 633, 635, 635, 657, 657, 658, 658, 680, 680, 698, 698, 999, 999, 1000, 1000, 1008, 1008, 1015, 1015, 1057, 1057, 1079, 1079, 1084, 1084, 1092, 1092, 1096, 1096, 1111, 1111, 1119, 1119, 1140, 1140, 1182, 1182, 1200, 1200, 1207, 1207, 1235, 1235, 1627, 1627, 1648, 1648, 3598, 3598, 3600, 3600, 3659, 3659, 3666, 3666], "q = (1/2, 1/2, 0)": [38, 38, 44, 44, 50, 50, 63, 63, 70, 70, 74, 74, 77, 77, 82, 82, 89, 89, 91, 91, 98, 98, 98, 98, 102, 102, 106, 106, 110, 110, 115, 115, 118, 118, 124, 124, 128, 128, 132, 132, 139, 139, 144, 144, 152, 152, 155, 155, 160, 160, 168, 168, 171, 171, 174, 174, 181, 181, 187, 187, 194, 194, 199, 199, 206, 206, 211, 211, 220, 220, 225, 225, 227, 227, 234, 234, 239, 239, 246, 246, 315, 315, 319, 319, 406, 406, 410, 410, 440, 440, 443, 443, 454, 454, 464, 464, 466, 466, 473, 473, 491, 491, 499, 499, 570, 570, 584, 584, 590, 590, 595, 595, 597, 597, 600, 600, 604, 604, 607, 607, 619, 619, 624, 624, 633, 633, 637, 637, 656, 656, 658, 658, 682, 682, 701, 701, 998, 998, 1000, 1000, 1010, 1010, 1013, 1013, 1061, 1061, 1078, 1078, 1083, 1083, 1089, 1089, 1096, 1096, 1112, 1112, 1125, 1125, 1150, 1150, 1162, 1162, 1205, 1205, 1211, 1211, 1225, 1225, 1631, 1631, 1645, 1645, 3598, 3598, 3600, 3600, 3660, 3660, 3665, 3665], "q = (1/2, 1/2, 1/2)": [39, 39, 39, 39, 61, 61, 64, 64, 72, 72, 74, 74, 76, 76, 83, 83, 85, 85, 88, 88, 94, 94, 99, 99, 102, 102, 104, 104, 115, 115, 119, 119, 120, 120, 124, 124, 131, 131, 132, 132, 142, 142, 143, 143, 148, 148, 152, 152, 166, 166, 169, 169, 172, 172, 176, 176, 179, 179, 185, 185, 194, 194, 197, 197, 204, 204, 212, 212, 213, 213, 221, 221, 236, 236, 236, 236, 242, 242, 244, 244, 318, 318, 318, 318, 407, 407, 412, 412, 439, 439, 442, 442, 454, 454, 456, 456, 473, 473, 476, 476, 489, 489, 496, 496, 570, 570, 582, 582, 593, 593, 596, 596, 597, 597, 598, 598, 605, 605, 606, 606, 619, 619, 623, 623, 633, 633, 637, 637, 656, 656, 660, 660, 682, 682, 700, 700, 999, 999, 999, 999, 1011, 1011, 1012, 1012, 1060, 1060, 1074, 1074, 1087, 1087, 1090, 1090, 1103, 1103, 1106, 1106, 1129, 1129, 1135, 1135, 1187, 1187, 1196, 1196, 1216, 1216, 1218, 1218, 1631, 1631, 1645, 1645, 3598, 3598, 3600, 3600, 3660, 3660, 3665, 3665], "q = (1/2, 0, 0)": [42, 43, 43, 45, 53, 56, 57, 64, 70, 74, 75, 76, 77, 78, 81, 85, 86, 88, 90, 91, 94, 94, 100, 102, 103, 103, 105, 105, 106, 108, 111, 113, 115, 116, 122, 122, 124, 128, 133, 134, 139, 141, 141, 146, 148, 153, 154, 160, 163, 163, 164, 171, 172, 173, 174, 180, 182, 185, 188, 188, 194, 194, 194, 202, 203, 208, 209, 211, 211, 213, 216, 221, 223, 228, 231, 237, 239, 250, 260, 263, 314, 315, 318, 322, 402, 407, 412, 416, 437, 441, 444, 446, 451, 456, 458, 468, 472, 472, 474, 477, 492, 494, 498, 503, 568, 571, 581, 586, 587, 590, 591, 592, 594, 594, 600, 601, 602, 603, 605, 610, 618, 619, 619, 630, 631, 631, 632, 638, 658, 658, 659, 659, 677, 685, 690, 703, 998, 998, 999, 1001, 1007, 1010, 1015, 1015, 1056, 1061, 1067, 1083, 1083, 1087, 1088, 1091, 1096, 1099, 1102, 1105, 1130, 1132, 1145, 1151, 1162, 1195, 1195, 1196, 1209, 1213, 1224, 1236, 1624, 1636, 1640, 1652, 3598, 3598, 3599, 3603, 3659, 3660, 3665, 3665]}, "dispersion_cm-1": {"(ζ, 0, 0)": {"ζ = 0": [0, 0, 0, 22, 42, 57, 64, 65, 68, 73, 73, 78, 79, 81, 82, 83, 84, "…", 3600, 3605, 3659, 3660, 3664, 3664], "ζ = 1/4*": [24, 25, 37, 42, 45, 57, 58, 65, 69, 72, 74, 76, 77, 79, 83, 83, "…", 3604, 3659, 3660, 3664, 3665], "ζ = 1/2": [42, 43, 43, 45, 53, 56, 57, 64, 70, 74, 75, 76, 77, 78, 81, 85, "…", 3603, 3659, 3660, 3665, 3665]}, "(0, ζ, 0)": {"ζ = 0": [0, 0, 0, 22, 35, 57, 64, 67, 71, 73, 73, 76, 79, 81, 81, 83, 86, 86, "…", 3601, 3659, 3660, 3664, 3670], "ζ = 1/4*": [20, 24, 29, 34, 45, 53, 58, 66, 72, 74, 74, 76, 78, 79, 82, "…", 3600, 3659, 3660, 3664, 3668], "ζ = 1/2": [34, 34, 41, 41, 54, 54, 57, 57, 74, 74, 76, 76, 79, 79, 82, 82, 84, 84, 91, 91, 96, 96, 99, 99, 102, 102, 110, 110, 111, 111, "…", 1646, 1646, 3598, 3598, 3600, 3600, 3660, 3660, 3665, 3665]}, "(0, 0, ζ)": {"ζ = 0": [0, 0, 0, 22, 48, 57, 64, 65, 68, 73, 73, 76, 79, 81, 81, 83, 84, 86, "…", 3603, 3659, 3660, 3664, 3669], "ζ = 1/4*": [23, 26, 30, 41, 52, 59, 62, 64, 66, 72, 72, 75, 79, 83, 83, "…", 3602, 3659, 3660, 3665, 3668], "ζ = 1/2": [38, 38, 45, 45, 53, 53, 60, 60, 70, 70, 78, 78, 80, 80, 87, 87, 93, 93, 96, 96, 96, 96, 98, 98, 101, 101, 104, 104, 109, 109, "…", 1648, 1648, 3598, 3598, 3600, 3600, 3659, 3659, 3666, 3666]}}, "density_of_states": {"bin_width_cm-1": 200, "percent_of_modes": [35, 11, 17, 12, 2, 13, 3, 0, 2, 0, 0, 0, 0, 0, 0, 0, 0, 2, 3]}, "mean_frequency_cm-1": 624, "mean_frequency_by_element_cm-1": {"K": 106, "Gd": 132, "H": 1676, "S": 687, "O": 489}, "debye_temperature_of_the_mean_frequency_K": 1198, "widest_gap_cm-1": 1945, "branch_groups": [{"branches": 80, "range_cm-1": [0, 273], "kinetic_energy_percent": {"O": 59, "K": 15, "Gd": 15}}, {"branches": 4, "range_cm-1": [313, 322], "kinetic_energy_percent": {"O": 82, "H": 12}}, {"branches": 4, "range_cm-1": [401, 418], "kinetic_energy_percent": {"O": 94}}, {"branches": 16, "range_cm-1": [436, 511], "kinetic_energy_percent": {"O": 80, "H": 19}}, {"branches": 2, "range_cm-1": [568, 572], "kinetic_energy_percent": {"H": 66, "O": 24, "S": 10}}, {"branches": 22, "range_cm-1": [580, 639], "kinetic_energy_percent": {"O": 65, "S": 19, "H": 15}}, {"branches": 4, "range_cm-1": [655, 664], "kinetic_energy_percent": {"O": 76, "S": 22}}, {"branches": 4, "range_cm-1": [677, 712], "kinetic_energy_percent": {"H": 70, "O": 27}}, {"branches": 8, "range_cm-1": [998, 1015], "kinetic_energy_percent": {"O": 98}}, {"branches": 24, "range_cm-1": [1056, 1239], "kinetic_energy_percent": {"O": 56, "S": 43}}, {"branches": 4, "range_cm-1": [1624, 1652], "kinetic_energy_percent": {"H": 92}}, {"branches": 4, "range_cm-1": [3597, 3606], "kinetic_energy_percent": {"H": 96}}, {"branches": 4, "range_cm-1": [3659, 3670], "kinetic_energy_percent": {"H": 93}}], "zero_point_energy_meV_per_atom": 116.1, "vibrational_free_energy_meV_per_atom": {"50 K": 116, "100 K": 114, "200 K": 103, "298 K": 86, "600 K": 4, "1000 K": -153}, "vibrational_entropy_J_per_K_mol_atoms": {"50 K": 2.2, "100 K": 6.4, "200 K": 13.6, "298 K": 19.3, "600 K": 32.1, "1000 K": 43.1}, "isochoric_heat_capacity_J_per_K_mol_atoms": {"50 K": 4.1, "100 K": 8.2, "200 K": 12.8, "298 K": 15.8, "600 K": 20.4, "1000 K": 22.5}, "isochoric_specific_heat_at_298_K_J_per_g_K": 0.583, "mean_on_site_force_constant_N_per_m": {"K": 29, "Gd": 226, "H": 281, "S": 1245, "O": 387}, "rms_displacement_along_one_axis_at_298_K_Å": null, "rms_displacement_along_one_axis_at_0_K_Å": null, "rms_displacement_by_axis_at_298_K_Å": null}, "ground_state": {"method": "r²SCAN", "program": "dft", "energy_above_hull_meV_per_atom": 0, "magnetic_order": "ferromagnetic", "kind_of_order_is_decided_in_this_method": false}, "notes_on_the_results": {"notes": ["The zone's boundary is listed only where a wave doubles the cell. The softest mode there has 51% of its kinetic energy on O, 27% on Gd and 12% on S. H moves furthest.", "A mode at Γ or on the zone's boundary is too soft, beside the calculation's noise, to be sure of its frequency or that it's real, so the displacements are unsettled and may be far off, and the sums at 50 to 200 K are less sure than the rest.", "The forces are those of its calculated ferromagnetic order at 0 K.", "The remaining notes are on the crystal's structure and ground state.", "The magnetic order is undecided, since the lowest states are too close to rank with confidence."]}, "run_times": {"this_property": ["r²SCAN single point, 411 runs (spin-polarised): from 45 s (60 atoms, 32 k-points) to 7.2 min (120 atoms, 16 k-points) on 16 vCPUs, summing to 24 h.", "PBEsol single point, 2 runs (60 atoms, spin-polarised): 22 s (60 k-points) and 25 s (16 k-points) on 16 vCPUs.", "PBEsol relaxation (60 atoms, 16 k-points, spin-polarised, 10 steps): 1.9 min on 4 vCPUs (Intel Xeon 6975P-C).", "PBEsol single point with band energies (60 atoms, 60 k-points, bands at 51 k-points, spin-polarised): 80 s on 16 vCPUs (Intel Xeon).", "PBEsol single point with band energies (60 atoms, 60 k-points, bands at 26 k-points, spin-polarised): 5 s on one H100 GPU.", "PBEsol DFPT permittivity and Born charges with their ground state (60 atoms, 16 k-points, further k-points of its own for the field's response, spin-polarised): 2.3 min on 16 vCPUs (Intel Xeon).", "phonopy, phonon spectrum and thermal properties from given force constants (60 atoms): 22 s on 4 vCPUs (AMD EPYC).", "phonopy, phonon density of states from given force constants (60 atoms): 7 s on 4 vCPUs (AMD EPYC).", "phonopy, phonon dispersion from given force constants (60 atoms): 4 s on 4 vCPUs (AMD EPYC).", "Together these used 393 vCPU-hours and 5 s of an H100."]}}